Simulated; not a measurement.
{"formula": "BiSe2", "space_group": "C2/m", "property": "lattice thermal conductivity", "of": {"temperature_K": 300}, "method": {"name": "the phonons' Boltzmann equation with three-phonon, four-phonon and isotope scattering, and wave-like tunnelling between branches, on forces from r²SCAN+rVV10", "program": "The DFT code, phono3py 4.13 and FourPhonon 1.3, with our own scripts for the force constants", "known_error": "In our tests near 300 K, some in PBEsol, crystals that were too anharmonic for this method or had imaginary modes came out at 0.3 to 4 times the measured value."}, "notes": ["An element's sites are numbered in the order in which the structure lists them.", "Wavevectors q are in the reciprocal axes of the conventional cell.", "The vibrations are calculated without spin–orbit coupling, which can shift them with such heavy atoms.", "The remaining notes are on the crystal's structure and ground state.", "A crystal with this formula and space group has been made, but this one began from another, predicted structure, and needn't have the same arrangement of atoms.", "The ground state's two gaps alone don't show whether spin–orbit coupling has inverted the bands.", "Without spin–orbit coupling, the gap in r²SCAN+rVV10 of a compound of Pb, Bi or Po can be far wider than the real one, as it is in PbTe and Bi₂Te₃.", "With spin–orbit coupling a gap in r²SCAN+rVV10 is usually too narrow, unless the bands are inverted, so it needn't be nearer the real one than the gap without."], "caution": "Some of these results are doubtful; see the notes after them.", "values": {"conductivity_W_per_m_K": null}, "structure": {"cell": {"a": 9.819, "b": 4.335, "c": 8.095, "beta": 94.78}, "sites": [["Bi", "4i", 0.1917, 0, 0.2197], ["Se", "4i", 0.1305, 0, 0.8544], ["Se", "4i", 0.3869, 0, 0.5338]], "relaxed_in": "r²SCAN+rVV10", "starting_structure": "a calculated one from the Alexandria database"}, "ground_state": {"method": "r²SCAN+rVV10", "program": "dft", "energy_above_hull_meV_per_atom": 76, "magnetic_order": "none"}, "notes_on_the_results": {"notes": ["The conductivity isn't settled, since at 300 K the calculated widths of its phonons are on average 8.1% of their frequencies, and we trust this perturbation theory only up to 8%. The fitted force constants give no imaginary phonon.", "The solution itself came to 0.66 W/(m K), as a mean over directions. That and the figures below may be far off, and count as no values. In our tests, crystals that were too anharmonic mostly came out at 0.4 to 0.9 times their measured conductivities, but CuI at 4 times. The force constants were fitted to the forces in 244 randomly displaced supercells, with Born charges found by perturbation theory with r²SCAN.", "By direction, the solution came to 0.62 W/(m K) along a, 0.69 along b and 0.68 along c, and its principal values are 0.60, 0.69 and 0.70. The lowest lies 23° from the normal to b and c.", "The heat capacity is 1.41 MJ/(m³ K). In displacements as large as classical thermal motion's, the cubic forces are 22% of the harmonic ones. The strongest bonds set that figure, which says little of a loosely held atom. Over all the modes, most of which carry little heat, the phonons' widths are on average 8.1% of their frequencies. Four-phonon collisions make 16% of the scattering of those that carry the heat.", "Half of the heat is carried by phonons below 28 cm⁻¹, and nine tenths below 87, in a spectrum that reaches 282 and whose widest gap runs from 168 to 272. Half is carried by free paths of over 4.0 nm, in modes that hold 2.9% of the heat capacity. Half is carried by phonons that are faster than 1.3 km/s, and half by those that live longer than 3.5 ps. These medians follow whichever modes still carry the heat, so more scattering can raise them.", "By frequency, in steps of 20 cm⁻¹ from zero, the shares of the heat are 34, 27, 17, 9, 6 and 4%, with 4% above 120. By branch, counted from the lowest at each wavevector, the first 6 carry 21, 21, 21, 11, 8 and 6%, and the other 12 together 12%.", "These are the 8 modes with the largest shares of the heat on this mesh of 2,142 wavevectors, each with its number of equivalent wavevectors, its frequency, speed and lifetime, and their joint share: branch 3 at q = (0, 1/17, 0), ×2, 12 cm⁻¹, 2.7 km/s, 45 ps, 2.7%; branch 1 at q = (1/7, 0, 0), ×2, 6 cm⁻¹, 1.4 km/s, 93 ps, 1.6%; branch 3 at q = (0, 0, 1/9), ×2, 14 cm⁻¹, 3.1 km/s, 18 ps, 1.4%; branch 3 at q = (0, 1/17, 1/9), ×4, 18 cm⁻¹, 2.8 km/s, 13 ps, 1.4%; branch 3 at q = (1/7, 1/17, 0), ×4, 20 cm⁻¹, 2.8 km/s, 12 ps, 1.4%; branch 2 at q = (0, 1/17, 0), ×2, 6 cm⁻¹, 1.4 km/s, 92 ps, 1.4%; branch 3 at q = (1/7, 0, 0), ×2, 16 cm⁻¹, 3.2 km/s, 12 ps, 1.1%; branch 2 at q = (0, 1/17, 1/9), ×4, 9 cm⁻¹, 1.6 km/s, 27 ps, 1.0%. The modes nearest Γ also stand for the longer waves that the mesh misses, so their shares, and those of the lowest frequencies, depend on the mesh. The four-phonon rates are sampled at random, so the lifetime and share of a mode that is scattered mostly that way can be far off.", "It would be 16% higher without four-phonon scattering, the same with one isotope of each element, and 1% lower by relaxation times, which treat every collision as resisting the flow. Tunnelling between modes gives 25% of it, or 0.16 W/(m K), which is left out of the shares of the heat above. Our own correction for the longest sound waves, which phono3py's mesh samples poorly, gives 6% of the conductivity. In grains of 100 nm, whose walls scatter every phonon, it is 0.60 W/(m K), or 91% as much. That includes 0.17 W/(m K) of tunnelling, which was calculated again with the walls' scattering added to the modes' widths. Of the heat in those grains, tunnelling aside, half is carried below 33 cm⁻¹ and nine tenths below 93, and the lowest three branches carry 58%. With tunnelling, the conductivity within such a grain is 0.56 W/(m K) along a, 0.62 along b and 0.62 along c. Tunnelling isn't calculated again for the mean values without four-phonon scattering and with one isotope of each element, but is held at 0.16 W/(m K).", "By the fitted force constants, the lowest optical mode at Γ is 33 cm⁻¹, moving the atoms mostly along b, with 72% of its kinetic energy on Bi and 28% on Se (18% on Se2); and the lowest mode of the waves that double the cell, at the zone-boundary point q = (1, 0, 0), is 13 cm⁻¹, moving the atoms mostly along b, with 63% of its kinetic energy on Bi and 37% on Se (19% on Se1 and 17% on Se2). Under 40 cm⁻¹ the fit can be off by tens of cm⁻¹, and can hide a weak instability. A mode can be low because its atoms are heavy, so these shares needn't show which atom is held most loosely.", "At 300 K its phonons are strongly damped. Heat then also shifts their frequencies, which is left out, and can change the value by a third or more.", "Its harmonic spectrum, by frozen waves, leaves it unsettled whether any mode is imaginary.", "The remaining notes are on the crystal's structure and ground state.", "Another structure of this formula, one from the Materials Project in space group C2/m too but with its atoms arranged differently, lies 61 meV per atom below the crystal."]}, "run_times": {"this_property": ["Drawing of randomly displaced supercells: 1 s on 4 vCPUs (AMD EPYC).", "r²SCAN+rVV10 single point, 86 runs: from 8 s (24 atoms, 12 k-points) to 21 s (30 atoms, 18 k-points) on 16 vCPUs (AMD EPYC), summing to 15 min.", "r²SCAN+rVV10 single point, 162 runs: from 13 s (18 atoms, 2×2×2 k-mesh) to 38 s (24 atoms, 2×2×2 k-mesh) on 4 vCPUs, summing to 61 min.", "r²SCAN DFPT permittivity and Born charges with their ground state (6 atoms, 240 k-points, further k-points of its own for the field's response): 63 s on 16 vCPUs (AMD EPYC).", "phono3py and FourPhonon, phonon Boltzmann transport with three-phonon scattering and randomly sampled four-phonon processes, after a fit of force constants to given forces (6 atoms, 2,142 three-phonon q-points): 8.7 min on 16 vCPUs (AMD EPYC).", "Together these used 11 vCPU-hours."]}}